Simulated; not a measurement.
{"formula": "InSe", "space_group": "C2/m", "property": "surface energy and band edges", "of": {"face": "(0 0 1)", "termination": "Se, with In at 1.39 Å beneath it as cut"}, "method": {"name": "r²SCAN+rVV10 on a slab, with HSE06 for the band edges that are marked so", "program": "dft", "known_error": "In our tests on ten faces, ionisation energies were on average 0.4 eV off in HSE06 and 0.8 in r²SCAN, and up to 1.1 and 1.7 too low (MgO), and seven faces' affinities 0.3 and 0.4 eV off on average, and up to 0.9 and 1.2; the surface energy is untested."}, "notes": ["Layers, chains or molecules can stay where the learned potential left them, with forces under the limit, so the outer atoms' moves are unsure.", "The cut breaks no bond between nearest neighbours.", "The slab is bare and stoichiometric. A learned potential (PET-OMat) chose its cut and starting positions, from which r²SCAN+rVV10 relaxed it, with its middle held. A reconstruction may have been missed.", "The remaining notes are on the crystal's structure and ground state.", "The gap in r²SCAN+rVV10 is typically 20 to 30% too narrow, by our tests."], "caution": "The crystal's structure or ground state is in some doubt; see the notes after the results.", "structure": {"cell": {"a": 11.752, "b": 4.106, "c": 4.711, "beta": 110.35}, "sites": [["In", "4i", 0.1131, 0, 0.4644], ["Se", "4i", 0.3424, 0, 0.8506]], "relaxed_in": "r²SCAN+rVV10", "starting_structure": "a calculated one from the Materials Project", "slab": {"atoms": 24, "thickness_A": 26.5, "surface_cell": {"a": 4.11, "b": 6.22, "gamma": 70.7}}}, "values": {"surface_energy_J_per_m2": 0.24, "cleavage_energy_meV_per_A2": 29.5, "ionisation_energy_eV": 5.5, "electron_affinity_eV": 4.24, "ionisation_energy_hse06_eV": 5.65, "electron_affinity_hse06_eV": 4.08, "gap_at_face_eV": 1.26, "tensile_surface_stress_averaged_over_directions_N_per_m": 0.7, "outer_atoms_move_out_from_slab_middle_A": {"Se": 0.04}}, "measured": ["Measured on InSe (layered, R3m): electron affinity 4.45 eV (few layers)."], "ground_state": {"method": "r²SCAN+rVV10", "program": "dft", "energy_above_hull_meV_per_atom": 14, "magnetic_order": "none"}, "notes_on_the_results": {"notes": ["The remaining notes are on the crystal's structure and ground state.", "The crystal lies 14 meV per atom above another structure of this formula, one from the Materials Project in space group R3m."]}, "run_times": {"this_property": ["The learned potential PET-OMat, first guess at the structure, which DFT may not use (4 atoms): 6 s on 4 vCPUs (AMD EPYC).", "The learned potential PET-OMat, screening and relaxations of candidate slabs (at most 128 atoms, 13 faces): 78 s on 16 vCPUs (AMD EPYC).", "r²SCAN+rVV10 relaxation in a fixed cell, 2 runs (16 k-points, cell with vacuum): 10 s (16 atoms, 6 steps) and 10 s (24 atoms, 2 steps) on 16 vCPUs (AMD EPYC).", "r²SCAN+rVV10 single point, 3 runs: from 4 s (4 atoms, 150 k-points) to 14 s (16 atoms, 25 k-points, cell with vacuum) on 4 vCPUs (AMD EPYC), summing to 26 s.", "r²SCAN+rVV10 single point (24 atoms, 25 k-points, cell with vacuum): 13 s on 16 vCPUs (AMD EPYC).", "r²SCAN+rVV10 single point with band energies (24 atoms, 25 k-points, bands at 32 k-points, cell with vacuum): 32 s on 16 vCPUs (AMD EPYC).", "r²SCAN+rVV10 single point with band energies, 2 runs (4 atoms, bands at 1 k-point): 5 s (147 k-points) and 5 s (60 k-points) on 4 vCPUs (AMD EPYC).", "HSE06 single point with band energies (4 atoms, 147 k-points, bands at 8 k-points): 11 s on 16 vCPUs (AMD EPYC).", "HSE06 single point (16 atoms, 9 k-points, cell with vacuum): 2.2 min on 16 vCPUs (AMD EPYC).", "Together these used 79 vCPU-minutes."]}}